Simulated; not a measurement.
{"formula": "C30H48O", "space_group": "P1", "property": "refractive index and optical absorption", "method": {"name": "r²SCAN+rVV10 by independent particles, moved to HSE06's gap, without excitons, local fields, phonons or spin–orbit coupling", "program": "dft", "known_error": "In our tests on three crystals of molecules or rare-gas atoms the refractive index was 6 to 9% too high, partly because their relaxed cells are denser than the measured ones."}, "notes": ["The onsets rest on HSE06's gap, which is too narrow in such crystals, and leave out excitons, which lower a real edge and so take back much of that error, or reverse it. In our two tests, that gap lay 0.3 and 0.4 eV above the measured edge of absorption.", "The remaining notes are on the crystal's structure and ground state.", "In a crystal of molecules, the gap in r²SCAN+rVV10 was typically 35 to 45% narrower than by G₀W₀ in our tests."], "caution": "Some of these results are doubtful; see the notes after them.", "values": {"refractive_index_at_long_wavelengths": 1.64, "electronic_permittivity": 2.7, "refractive_index_at_589_nm": 1.66, "refractive_index_at_589_nm_by_polarisation": {"at 40° from c": 1.65, "at 25° from a": 1.66, "at 45° from b": 1.68}, "birefringence_at_long_wavelengths": 0.027, "birefringence_at_589_nm": 0.031, "abbe_number": 59, "onset_of_direct_absorption_at_1_per_μm_eV": 6.0, "onset_above_band_gap_eV": 0.94, "onset_of_direct_absorption_at_10_per_μm_eV": 6.06, "direct_absorption_at_589_nm_per_μm": 0, "efficiency_of_an_ideal_solar_cell_0.5_μm_thick_by_direct_absorption_percent": 0.0}, "structure": {"cell": {"a": 6.049, "b": 7.126, "c": 14.975, "alpha": 90.55, "beta": 97.9, "gamma": 113.68}, "sites": [["C", "1a", 0, 0, 0], ["C", "1a", 0.0027, 0.0128, 0.896], ["C", "1a", -0.0022, 0.2123, 0.8566], ["C", "1a", 0.0128, 0.2214, 0.4688], ["C", "1a", 0.035, 0.8051, 0.0276], ["C", "1a", 0.0457, 0.2116, 0.7587], ["C", "1a", 0.092, 0.8009, 0.1304], ["C", "1a", 0.1392, 0.2275, 0.2087], ["C", "1a", 0.1427, 0.9348, 0.6941], ["C", "1a", 0.1799, 0.383, 0.7223], ["C", "1a", 0.2071, 0.3878, 0.0149], ["C", "1a", 0.2022, 0.3983, 0.913], ["C", "1a", 0.2081, 0.3813, 0.6248], ["C", "1a", 0.2273, 0.1906, 0.0452], ["C", "1a", 0.3101, 0.1947, 0.149], ["C", "1a", 0.3191, 0.987, 0.1663], ["C", "1a", 0.3758, 0.8503, 0.4456], ["C", "1a", 0.5656, 0.3649, 0.1765], ["C", "1a", 0.6382, 0.8776, 0.4411], ["C", "1a", 0.629, 0.7038, 0.3778], ["C", "1a", 0.737, 0.8461, 0.7423], ["C", "1a", 0.7568, 0.9843, 0.0266], ["C", "1a", 0.7529, 0.2332, 0.8568], ["C", "1a", 0.7684, 0.8633, 0.5349], ["C", "1a", 0.7821, 0.089, 0.4046], ["C", "1a", 0.8163, 0.8163, 0.8408], ["C", "1a", 0.8083, 0.3791, 0.5606], ["C", "1a", 0.823, 0.0426, 0.6036], ["C", "1a", 0.9387, 0.0104, 0.6995], ["C", "1a", 0.9635, 0.2536, 0.5644], ["H", "1a", 0.0447, 0.3979, 0.0349], ["H", "1a", 0.0713, 0.785, 0.6566], ["H", "1a", 0.1005, 0.3716, 0.4418], ["H", "1a", 0.1225, 0.6644, 0.1484], ["H", "1a", 0.1456, 0.1518, 0.4725], ["H", "1a", 0.1353, 0.3781, 0.1992], ["H", "1a", 0.1851, 0.0226, 0.8881], ["H", "1a", 0.186, 0.7968, 0.9971], ["H", "1a", 0.1856, 0.5399, 0.8925], ["H", "1a", 0.2222, 0.9177, 0.7618], ["H", "1a", 0.2106, 0.2276, 0.2799], ["H", "1a", 0.2643, 0.5295, 0.7616], ["H", "1a", 0.2907, 0.0418, 0.662], ["H", "1a", 0.2786, 0.5383, 0.6032], ["H", "1a", 0.3435, 0.3212, 0.6134], ["H", "1a", 0.3626, 0.5227, 0.0484], ["H", "1a", 0.269, 0.7, 0.4686], ["H", "1a", 0.2856, 0.8623, 0.3787], ["H", "1a", 0.3798, 0.182, 0.0152], ["H", "1a", 0.3782, 0.4085, 0.8973], ["H", "1a", 0.3698, 0.9672, 0.4918], ["H", "1a", 0.5596, 0.5158, 0.1744], ["H", "1a", 0.5332, 0.5535, 0.4034], ["H", "1a", 0.5352, 0.7071, 0.3105], ["H", "1a", 0.6405, 0.3496, 0.2452], ["H", "1a", 0.5805, 0.8875, 0.737], ["H", "1a", 0.6053, 0.9038, 0.9723], ["H", "1a", 0.5941, 0.0888, 0.8383], ["H", "1a", 0.6917, 0.358, 0.1321], ["H", "1a", 0.6523, 0.7475, 0.8727], ["H", "1a", 0.6265, 0.296, 0.5218], ["H", "1a", 0.6468, 0.0412, 0.6145], ["H", "1a", 0.6643, 0.1722, 0.3922], ["H", "1a", 0.6728, 0.6991, 0.7028], ["H", "1a", 0.6585, 0.7177, 0.561], ["H", "1a", 0.7406, 0.2901, 0.923], ["H", "1a", 0.7541, 0.133, 0.0415], ["H", "1a", 0.7145, 0.8989, 0.0863], ["H", "1a", 0.7382, 0.3426, 0.8082], ["H", "1a", 0.7852, 0.4162, 0.6288], ["H", "1a", 0.8279, 0.0654, 0.3388], ["H", "1a", 0.8136, 0.7194, 0.3713], ["H", "1a", 0.8952, 0.7023, 0.8428], ["H", "1a", 0.8715, 0.6675, 0.0013], ["H", "1a", 0.8955, 0.5227, 0.529], ["H", "1a", 0.9398, 0.8538, 0.5253], ["H", "1a", 0.9394, 0.7998, 0.1623], ["H", "1a", 0.9518, 0.1129, 0.1954], ["O", "1a", 0.5022, 0.9708, 0.2032]], "relaxed_in": "r²SCAN+rVV10", "starting_structure": "a measured one from the Crystallography Open Database"}, "ground_state": {"method": "r²SCAN+rVV10", "program": "dft", "energy_above_hull_meV_per_atom": 82, "magnetic_order": "none"}, "notes_on_the_results": {"notes": ["Every transition is moved up by 1.06 eV, which makes the least direct gap 5.20 eV, as in HSE06. The band gap in HSE06 is 5.06 eV, and without phonons nothing is absorbed between the two.", "The transition across r²SCAN+rVV10's least direct gap, at Γ, is forbidden or nearly so: its Kane energy 2|p|²/m is under 0.01 eV. The first transition at that point whose mean Kane energy is 1 eV or more lies 0.89 eV higher.", "Direct absorption that is under 1 per μm, but can still matter in a thick piece, begins at the least direct gap of 5.20 eV.", "Some polarisation reaches 1 per μm at 5.21 eV, but from 5.29 to 5.98 eV none does, and only at 6.56 eV do they all. The first polarisation lies at 29° from c and the last at 42° from b, 78° apart. In between, the strongest absorption falls back to 0.00 per μm, at 5.60 eV.", "Up to 12 eV, the mean ε₂, smoothed by 0.1 eV, has peaks of 1.2 at 6.2 eV, 0.34 at 6.7 eV and 1.3 at 8.7 eV.", "A weaker band lies below the main absorption, and the onset at 1 per μm may be either's.", "The remaining notes are on the crystal's structure and ground state.", "Its volume ends 7% smaller than in the measured structure from which it began. The calculation leaves out thermal and zero-point expansion."]}, "run_times": {"this_property": ["HSE06 single point with band energies (79 atoms, 12 k-points, bands at 6 k-points): 67 s on 16 vCPUs (Intel Xeon).", "r²SCAN+rVV10 single point with independent-particle optics (79 atoms, 32 k-points, 249 bands, k·p interpolation between the k-points): 81 s on 16 vCPUs (Intel Xeon).", "r²SCAN+rVV10 single point with independent-particle optics (79 atoms, 32 k-points, 1 k-point for the optics, 109 empty bands): 55 s on 16 vCPUs (Intel Xeon).", "Together these used 54 vCPU-minutes."]}}